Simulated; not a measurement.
{"series": "A film of tetragonal (P4mm) PbTiO₃ (001), 17 cation planes thick, ending in TiO₂, at −1% strain, between two like electrodes", "what_changes": "both electrodes", "about": "These values are gathered from the members' own records, and the series may have further members that aren't given here. A pair of members is compared in the methods that have both. The methods disagree on it if two put it in opposite orders, each by more than any stated margin, and it's otherwise too close to tell if one is within that margin. Signs are counted likewise. A percentage is null where the mean size is within the margin. Agreement between methods doesn't show that they're right.", "quantities": [{"quantity": "the electron barrier at the top electrode, with the polarisation pointing towards it, with HSE06's band edges, in eV", "methods_and_checks": ["Each is a shorted, periodic stack at 0 K, relaxed in r²SCAN+rVV10 in VASP from one domain, with interfaces that the learned potential PET-MAD proposed. The other methods are single points on that structure. The electrodes are strained onto the film, by amounts and in cells that can differ between members. An alloy is one ordered arrangement. A stack with an electrode of pure Fe, Co or Ni has collinear spin, and any other has no spin, even if it's magnetic. A barrier is the distance from the Fermi level to the film's band edge, extrapolated to its outermost cations along the straight line of the electrostatic potential at its middle's atoms, whose slope is the field. In a polar (001) fluorite that line is fitted with a tail from each face, which falls to 31% a plane, so its field is the one that the middle would have without the faces' distortions. The values with HSE06's edges are r²SCAN+rVV10's, moved by HSE06's shift of the edge in the film's bulk, so for one bulk their changes are r²SCAN+rVV10's own. These ideal interfaces miss our marks against measured ones, which are rough, oxidised and full of defects. Our 52 barriers with HSE06's edges are a mean of 0.6 eV (28%) off, counting three that we couldn't calculate as wholly wrong, and their changes between electrodes 0.47 eV (94%), with 71% of signs right. In GaN the Fermi level always came out too near the valence band, by up to 1.2 eV. In our own tests, HSE06 in the whole stack differed from its edges alone by a mean of 0.15 eV, and by up to 0.7 (25%). An electrode twice as thick moved two stacks' barriers by up to 0.07 eV (3%), and Quantum ESPRESSO matched VASP's PBEsol barriers to a mean of 0.01 eV (under 1%). Faces of nearly the same energy can have very different barriers, and the search can miss a lower one. Between HfO₂, Hf₀.₅Zr₀.₅O₂ and ZrO₂ on one electrode, beyond the usual shift between those films, 30% of the barriers differed by over 0.25 eV (14% of their mean), and the worst by 2.5 eV, which can reverse the change on switching. So such a difference may come from the face that was found, and not from the film or electrode."], "members": [{"member": "Pt(001)", "note": "Its cell has 15 Å², with an electrode strained by up to 2%.", "HSE06's edges on r²SCAN+rVV10's line-up": 1.52}, {"member": "SrO-ended SrRuO₃(001)", "note": "Its cell has 15 Å², with an electrode strained by up to 2%. It has doubts on the k-mesh and spin. "}]}, {"quantity": "the electron barrier at the top electrode, with the polarisation pointing towards it, in eV", "methods_and_checks": ["Each is a shorted, periodic stack at 0 K, relaxed in r²SCAN+rVV10 in VASP from one domain, with interfaces that the learned potential PET-MAD proposed. The other methods are single points on that structure. The electrodes are strained onto the film, by amounts and in cells that can differ between members. An alloy is one ordered arrangement. A stack with an electrode of pure Fe, Co or Ni has collinear spin, and any other has no spin, even if it's magnetic. A barrier is the distance from the Fermi level to the film's band edge, extrapolated to its outermost cations along the straight line of the electrostatic potential at its middle's atoms, whose slope is the field. In a polar (001) fluorite that line is fitted with a tail from each face, which falls to 31% a plane, so its field is the one that the middle would have without the faces' distortions. These ideal interfaces miss our marks against measured ones, which are rough, oxidised and full of defects. Our 52 barriers with HSE06's edges are a mean of 0.6 eV (28%) off, counting three that we couldn't calculate as wholly wrong, and their changes between electrodes 0.47 eV (94%), with 71% of signs right. In GaN the Fermi level always came out too near the valence band, by up to 1.2 eV. In our own tests, HSE06 in the whole stack differed from its edges alone by a mean of 0.15 eV, and by up to 0.7 (25%). An electrode twice as thick moved two stacks' barriers by up to 0.07 eV (3%), and Quantum ESPRESSO matched VASP's PBEsol barriers to a mean of 0.01 eV (under 1%). Faces of nearly the same energy can have very different barriers, and the search can miss a lower one. Between HfO₂, Hf₀.₅Zr₀.₅O₂ and ZrO₂ on one electrode, beyond the usual shift between those films, 30% of the barriers differed by over 0.25 eV (14% of their mean), and the worst by 2.5 eV, which can reverse the change on switching. So such a difference may come from the face that was found, and not from the film or electrode."], "members": [{"member": "Pt(001)", "note": "Its cell has 15 Å², with an electrode strained by up to 2%.", "r²SCAN+rVV10": 0.98, "PBEsol": 0.76, "LDA": 0.71, "RPBE": 0.8, "TASK": 1.17}, {"member": "SrO-ended SrRuO₃(001)", "note": "Its cell has 15 Å², with an electrode strained by up to 2%. It has doubts on the k-mesh and spin. ", "r²SCAN+rVV10": -0.24, "PBEsol": -0.28, "LDA": -0.29, "RPBE": -0.27, "TASK": -0.2}], "agreement": {"margin": 0.05, "all methods": {"on_each_member's_sign": {"agree": 2, "disagree": 0}, "on_each_pair's_order": {"disagree": 0}}, "PBEsol against r²SCAN+rVV10": {"on_each_member's_sign": {"agree": 2, "disagree": 0}, "on_each_pair's_order": {"disagree": 0}, "mean_difference": -0.13, "mean_absolute_difference_as_percent_of_the_mean_size": 21.3, "mean_absolute_difference_in_changes_between_members_as_percent_of_their_mean_size": 14.8}, "LDA against r²SCAN+rVV10": {"on_each_member's_sign": {"agree": 2, "disagree": 0}, "on_each_pair's_order": {"disagree": 0}, "mean_difference": -0.16, "mean_absolute_difference_as_percent_of_the_mean_size": 26.2, "mean_absolute_difference_in_changes_between_members_as_percent_of_their_mean_size": 18.0}, "RPBE against r²SCAN+rVV10": {"on_each_member's_sign": {"agree": 2, "disagree": 0}, "on_each_pair's_order": {"disagree": 0}, "mean_difference": -0.105, "mean_absolute_difference_as_percent_of_the_mean_size": 17.2, "mean_absolute_difference_in_changes_between_members_as_percent_of_their_mean_size": 12.3}, "TASK against r²SCAN+rVV10": {"on_each_member's_sign": {"agree": 2, "disagree": 0}, "on_each_pair's_order": {"disagree": 0}, "mean_difference": 0.115, "mean_absolute_difference_as_percent_of_the_mean_size": 18.9, "mean_absolute_difference_in_changes_between_members_as_percent_of_their_mean_size": 12.3}}}, {"quantity": "the electron barrier at the top electrode, with the polarisation pointing away from it, with HSE06's band edges, in eV", "methods_and_checks": ["Each is a shorted, periodic stack at 0 K, relaxed in r²SCAN+rVV10 in VASP from one domain, with interfaces that the learned potential PET-MAD proposed. The other methods are single points on that structure. The electrodes are strained onto the film, by amounts and in cells that can differ between members. An alloy is one ordered arrangement. A stack with an electrode of pure Fe, Co or Ni has collinear spin, and any other has no spin, even if it's magnetic. A barrier is the distance from the Fermi level to the film's band edge, extrapolated to its outermost cations along the straight line of the electrostatic potential at its middle's atoms, whose slope is the field. In a polar (001) fluorite that line is fitted with a tail from each face, which falls to 31% a plane, so its field is the one that the middle would have without the faces' distortions. The values with HSE06's edges are r²SCAN+rVV10's, moved by HSE06's shift of the edge in the film's bulk, so for one bulk their changes are r²SCAN+rVV10's own. These ideal interfaces miss our marks against measured ones, which are rough, oxidised and full of defects. Our 52 barriers with HSE06's edges are a mean of 0.6 eV (28%) off, counting three that we couldn't calculate as wholly wrong, and their changes between electrodes 0.47 eV (94%), with 71% of signs right. In GaN the Fermi level always came out too near the valence band, by up to 1.2 eV. In our own tests, HSE06 in the whole stack differed from its edges alone by a mean of 0.15 eV, and by up to 0.7 (25%). An electrode twice as thick moved two stacks' barriers by up to 0.07 eV (3%), and Quantum ESPRESSO matched VASP's PBEsol barriers to a mean of 0.01 eV (under 1%). Faces of nearly the same energy can have very different barriers, and the search can miss a lower one. Between HfO₂, Hf₀.₅Zr₀.₅O₂ and ZrO₂ on one electrode, beyond the usual shift between those films, 30% of the barriers differed by over 0.25 eV (14% of their mean), and the worst by 2.5 eV, which can reverse the change on switching. So such a difference may come from the face that was found, and not from the film or electrode."], "members": [{"member": "Pt(001)", "note": "Its cell has 15 Å², with an electrode strained by up to 2%.", "HSE06's edges on r²SCAN+rVV10's line-up": 1.57}, {"member": "SrO-ended SrRuO₃(001)", "note": "Its cell has 15 Å², with an electrode strained by up to 2%. It has doubts on the k-mesh and spin. ", "HSE06's edges on r²SCAN+rVV10's line-up": 2.1}]}, {"quantity": "the electron barrier at the top electrode, with the polarisation pointing away from it, in eV", "methods_and_checks": ["Each is a shorted, periodic stack at 0 K, relaxed in r²SCAN+rVV10 in VASP from one domain, with interfaces that the learned potential PET-MAD proposed. The other methods are single points on that structure. The electrodes are strained onto the film, by amounts and in cells that can differ between members. An alloy is one ordered arrangement. A stack with an electrode of pure Fe, Co or Ni has collinear spin, and any other has no spin, even if it's magnetic. A barrier is the distance from the Fermi level to the film's band edge, extrapolated to its outermost cations along the straight line of the electrostatic potential at its middle's atoms, whose slope is the field. In a polar (001) fluorite that line is fitted with a tail from each face, which falls to 31% a plane, so its field is the one that the middle would have without the faces' distortions. These ideal interfaces miss our marks against measured ones, which are rough, oxidised and full of defects. Our 52 barriers with HSE06's edges are a mean of 0.6 eV (28%) off, counting three that we couldn't calculate as wholly wrong, and their changes between electrodes 0.47 eV (94%), with 71% of signs right. In GaN the Fermi level always came out too near the valence band, by up to 1.2 eV. In our own tests, HSE06 in the whole stack differed from its edges alone by a mean of 0.15 eV, and by up to 0.7 (25%). An electrode twice as thick moved two stacks' barriers by up to 0.07 eV (3%), and Quantum ESPRESSO matched VASP's PBEsol barriers to a mean of 0.01 eV (under 1%). Faces of nearly the same energy can have very different barriers, and the search can miss a lower one. Between HfO₂, Hf₀.₅Zr₀.₅O₂ and ZrO₂ on one electrode, beyond the usual shift between those films, 30% of the barriers differed by over 0.25 eV (14% of their mean), and the worst by 2.5 eV, which can reverse the change on switching. So such a difference may come from the face that was found, and not from the film or electrode."], "members": [{"member": "Pt(001)", "note": "Its cell has 15 Å², with an electrode strained by up to 2%.", "r²SCAN+rVV10": 1.03, "PBEsol": 0.8, "LDA": 0.75, "RPBE": 0.85, "TASK": 1.27}, {"member": "SrO-ended SrRuO₃(001)", "note": "Its cell has 15 Å², with an electrode strained by up to 2%. It has doubts on the k-mesh and spin. ", "r²SCAN+rVV10": 1.57, "PBEsol": 1.2, "LDA": 1.16, "RPBE": 1.27, "TASK": 1.82}], "agreement": {"margin": 0.05, "all methods": {"on_each_member's_sign": {"agree": 2, "disagree": 0}, "on_each_pair's_order": {"disagree": 0}}, "PBEsol against r²SCAN+rVV10": {"on_each_member's_sign": {"agree": 2, "disagree": 0}, "on_each_pair's_order": {"disagree": 0}, "mean_absolute_difference_as_percent_of_the_mean_size": 23.1, "mean_absolute_difference_in_changes_between_members_as_percent_of_their_mean_size": 25.9}, "LDA against r²SCAN+rVV10": {"on_each_member's_sign": {"agree": 2, "disagree": 0}, "on_each_pair's_order": {"disagree": 0}, "mean_difference": -0.345, "mean_absolute_difference_as_percent_of_the_mean_size": 26.5, "mean_absolute_difference_in_changes_between_members_as_percent_of_their_mean_size": 24.1}, "RPBE against r²SCAN+rVV10": {"on_each_member's_sign": {"agree": 2, "disagree": 0}, "on_each_pair's_order": {"disagree": 0}, "mean_difference": -0.24, "mean_absolute_difference_as_percent_of_the_mean_size": 18.5, "mean_absolute_difference_in_changes_between_members_as_percent_of_their_mean_size": 22.2}, "TASK against r²SCAN+rVV10": {"on_each_member's_sign": {"agree": 2, "disagree": 0}, "on_each_pair's_order": {"disagree": 0}, "mean_difference": 0.245, "mean_absolute_difference_as_percent_of_the_mean_size": 18.8, "mean_absolute_difference_in_changes_between_members_as_percent_of_their_mean_size": 1.9}}}, {"quantity": "the upward polarisation in the film's middle, as a share of the bulk's at the same strain, after relaxing from the upward state", "methods_and_checks": ["Each is a shorted, periodic stack at 0 K, relaxed in r²SCAN+rVV10 in VASP from one domain, with interfaces that the learned potential PET-MAD proposed. The other methods are single points on that structure. The electrodes are strained onto the film, by amounts and in cells that can differ between members. An alloy is one ordered arrangement. A stack with an electrode of pure Fe, Co or Ni has collinear spin, and any other has no spin, even if it's magnetic. The barriers' changes on switching also miss our mark. Eight are a mean of 0.7 eV (130%) from measured ones, which is worse than guessing no change. SrRuO₃'s screening length on BaTiO₃ is 2.1 and 3.4 times two measured ones. An electrode twice as thick moved two stacks' changes by 0.05 eV (14 and 10%). Faces of nearly the same energy can have very different barriers, and the search can miss a lower one. Between HfO₂, Hf₀.₅Zr₀.₅O₂ and ZrO₂ on one electrode, beyond the usual shift between those films, 30% of the barriers differed by over 0.25 eV (14% of their mean), and the worst by 2.5 eV, which can reverse the change on switching. So such a difference may come from the face that was found, and not from the film or electrode."], "members": [{"member": "Pt(001)", "note": "Its cell has 15 Å², with an electrode strained by up to 2%."}, {"member": "SrO-ended SrRuO₃(001)", "note": "Its cell has 15 Å², with an electrode strained by up to 2%. It has doubts on the k-mesh and spin. ", "r²SCAN+rVV10": 0.55}]}, {"quantity": "the top electrode's electron barrier with the polarisation pointing away from it, less that with it pointing towards it, in eV", "methods_and_checks": ["Each is a shorted, periodic stack at 0 K, relaxed in r²SCAN+rVV10 in VASP from one domain, with interfaces that the learned potential PET-MAD proposed. The other methods are single points on that structure. The electrodes are strained onto the film, by amounts and in cells that can differ between members. An alloy is one ordered arrangement. A stack with an electrode of pure Fe, Co or Ni has collinear spin, and any other has no spin, even if it's magnetic. A barrier is the distance from the Fermi level to the film's band edge, extrapolated to its outermost cations along the straight line of the electrostatic potential at its middle's atoms, whose slope is the field. In a polar (001) fluorite that line is fitted with a tail from each face, which falls to 31% a plane, so its field is the one that the middle would have without the faces' distortions. A cubic electrode on a perovskite starts from one registry in both polarities, and otherwise each polarity has its own lowest interfaces. A change in their bonding can outweigh the imperfect screening, and reverse the sign. The barriers' changes on switching also miss our mark. Eight are a mean of 0.7 eV (130%) from measured ones, which is worse than guessing no change. SrRuO₃'s screening length on BaTiO₃ is 2.1 and 3.4 times two measured ones. An electrode twice as thick moved two stacks' changes by 0.05 eV (14 and 10%). Faces of nearly the same energy can have very different barriers, and the search can miss a lower one. Between HfO₂, Hf₀.₅Zr₀.₅O₂ and ZrO₂ on one electrode, beyond the usual shift between those films, 30% of the barriers differed by over 0.25 eV (14% of their mean), and the worst by 2.5 eV, which can reverse the change on switching. So such a difference may come from the face that was found, and not from the film or electrode."], "members": [{"member": "Pt(001)", "note": "Its cell has 15 Å², with an electrode strained by up to 2%.", "r²SCAN+rVV10": 0.05, "PBEsol": 0.05, "LDA": 0.05, "RPBE": 0.05, "TASK": 0.1}, {"member": "SrO-ended SrRuO₃(001)", "note": "Its cell has 15 Å², with an electrode strained by up to 2%. It has doubts on the k-mesh and spin. "}]}, {"quantity": "the top electrode's effective screening length, in Å", "methods_and_checks": ["Each is a shorted, periodic stack at 0 K, relaxed in r²SCAN+rVV10 in VASP from one domain, with interfaces that the learned potential PET-MAD proposed. The other methods are single points on that structure. The electrodes are strained onto the film, by amounts and in cells that can differ between members. An alloy is one ordered arrangement. A stack with an electrode of pure Fe, Co or Ni has collinear spin, and any other has no spin, even if it's magnetic. A barrier is the distance from the Fermi level to the film's band edge, extrapolated to its outermost cations along the straight line of the electrostatic potential at its middle's atoms, whose slope is the field. In a polar (001) fluorite that line is fitted with a tail from each face, which falls to 31% a plane, so its field is the one that the middle would have without the faces' distortions. The effective screening length is ε₀ times the barrier's change on switching, over the displacement field's. A cubic electrode on a perovskite starts from one registry in both polarities, and otherwise each polarity has its own lowest interfaces. A change in their bonding can outweigh the imperfect screening, and reverse the sign. The barriers' changes on switching also miss our mark. Eight are a mean of 0.7 eV (130%) from measured ones, which is worse than guessing no change. SrRuO₃'s screening length on BaTiO₃ is 2.1 and 3.4 times two measured ones. An electrode twice as thick moved two stacks' changes by 0.05 eV (14 and 10%). Faces of nearly the same energy can have very different barriers, and the search can miss a lower one. Between HfO₂, Hf₀.₅Zr₀.₅O₂ and ZrO₂ on one electrode, beyond the usual shift between those films, 30% of the barriers differed by over 0.25 eV (14% of their mean), and the worst by 2.5 eV, which can reverse the change on switching. So such a difference may come from the face that was found, and not from the film or electrode."], "members": [{"member": "Pt(001)", "note": "Its cell has 15 Å², with an electrode strained by up to 2%.", "r²SCAN+rVV10": 0.002}, {"member": "SrO-ended SrRuO₃(001)", "note": "Its cell has 15 Å², with an electrode strained by up to 2%. It has doubts on the k-mesh and spin. "}]}, {"quantity": "the field along the polarisation, in MV/cm", "methods_and_checks": ["Each is a shorted, periodic stack at 0 K, relaxed in r²SCAN+rVV10 in VASP from one domain, with interfaces that the learned potential PET-MAD proposed. The other methods are single points on that structure. The electrodes are strained onto the film, by amounts and in cells that can differ between members. An alloy is one ordered arrangement. A stack with an electrode of pure Fe, Co or Ni has collinear spin, and any other has no spin, even if it's magnetic. A barrier is the distance from the Fermi level to the film's band edge, extrapolated to its outermost cations along the straight line of the electrostatic potential at its middle's atoms, whose slope is the field. In a polar (001) fluorite that line is fitted with a tail from each face, which falls to 31% a plane, so its field is the one that the middle would have without the faces' distortions. A cubic electrode on a perovskite starts from one registry in both polarities, and otherwise each polarity has its own lowest interfaces. A change in their bonding can outweigh the imperfect screening, and reverse the sign. The barriers' changes on switching also miss our mark. Eight are a mean of 0.7 eV (130%) from measured ones, which is worse than guessing no change. SrRuO₃'s screening length on BaTiO₃ is 2.1 and 3.4 times two measured ones. An electrode twice as thick moved two stacks' changes by 0.05 eV (14 and 10%). Faces of nearly the same energy can have very different barriers, and the search can miss a lower one. Between HfO₂, Hf₀.₅Zr₀.₅O₂ and ZrO₂ on one electrode, beyond the usual shift between those films, 30% of the barriers differed by over 0.25 eV (14% of their mean), and the worst by 2.5 eV, which can reverse the change on switching. So such a difference may come from the face that was found, and not from the film or electrode."], "members": [{"member": "Pt(001)", "note": "Its cell has 15 Å², with an electrode strained by up to 2%.", "r²SCAN+rVV10": -0.14, "PBEsol": -0.14, "LDA": -0.14, "RPBE": -0.16, "TASK": -0.29}, {"member": "SrO-ended SrRuO₃(001)", "note": "Its cell has 15 Å², with an electrode strained by up to 2%. It has doubts on the k-mesh and spin. "}]}]}